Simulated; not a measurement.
{"formula": "PtTiTe2", "space_group": "P2_1/c", "property": "relaxed structure and formation energy", "method": {"name": "r²SCAN+rVV10", "program": "our DFT code", "known_error": "On layered crystals in our tests, it missed measured formation enthalpies by 0.08 eV per atom and volumes by 1.9% on average. Its competing phases and elements may have used any of our builds. Put on one zero, their energies agreed within 0.13 meV per atom in nine of ten, but about one magnetic run in fifty ended in another state."}, "notes": ["A learned potential took the relaxation's first steps, and DFT finished it. No distortion of lower symmetry was looked for, except any that an order of spins or orbitals brings, so the crystal may be unstable against one.", "The values with spin–orbit coupling rest on a further run, with no atom moved. All the others leave it out. In our tests on six compounds, our DFT code and VASP differed by 0.01 eV per atom on average in the coupling's effect on the formation energy.", "The hull is built from a list of measured and predicted phases of these elements, in the same method. Most of those were relaxed by a learned potential and then loosely by DFT, which in a few left the potential's cell as it was.", "In our tests the cohesive energies of 22 transition metals missed by 0.4 eV per atom on average, and a compound carries its elements' errors in proportion.", "A label such as Te1 counts that element's sites, in the structure's order.", "The formation energy is relative to fcc Pt, ω-Ti (lower in r²SCAN+rVV10 than its usual form) and trigonal Te.", "Our list of phases has no other structure of this formula, so none was compared.", "Without spin–orbit coupling, a narrow gap in r²SCAN+rVV10 of a compound of Sb, Te, Hg or Tl can be too wide as well as too narrow.", "With spin–orbit coupling a gap in r²SCAN+rVV10 is usually too narrow, so it needn't be nearer the real one than the gap without."], "caution": "Some of these results are doubtful; see the notes after them.", "values": {"formation_energy_eV_per_atom": -0.698, "energy_above_hull_meV_per_atom": 79, "cohesive_energy_eV_per_atom": 4.71, "band_gap_eV": 0.33, "gap_is_direct": false, "least_direct_gap_eV": 0.35, "density_g_per_cm3": 8.26, "volume_Å3_per_atom": 25.05, "magnetic_order": "none", "formation_energy_with_spin_orbit_eV_per_atom": -0.679, "band_gap_with_spin_orbit_eV": 0.22, "least_direct_gap_with_spin_orbit_eV": 0.22, "dimensions_of_bonding": 2, "is_polar": false, "nearest_neighbours_Å": {"Pt–Te": 2.64, "Pt–Ti": 2.68}, "neighbours": {"Pt": "4 Te (1 at 2.64, 2 at 2.66 and 1 at 3.11 Å), 4 Ti at 2.68 to 3.03 Å and 1 Pt at 2.68 Å", "Ti": "4 Pt at 2.68 to 3.03 Å, 5 Te at 2.77 to 3.10 Å and 3 Ti (1 at 3.28 and 2 at 3.45 Å)", "Te1": "2 Pt at 2.66 and 3.11 Å and 3 Ti (1 at 2.80, 1 at 2.86 and 1 at 2.90 Å)", "Te2": "2 Pt at 2.64 and 2.66 Å and 2 Ti at 2.77 and 3.10 Å"}, "lowest_mixture_of_other_formulas": [{"formula": "TiTe2", "space_group": "P-3m1", "share_of_atoms": 0.562, "formation_energy_eV_per_atom": -0.83, "structure_is_from": "the Materials Project"}, {"formula": "TiPt3", "space_group": "P6_3/mmc", "share_of_atoms": 0.25, "formation_energy_eV_per_atom": -0.919, "structure_is_from": "the Materials Project"}, {"formula": "PtTe2", "space_group": "P-3m1", "share_of_atoms": 0.188, "formation_energy_eV_per_atom": -0.427, "structure_is_from": "the Materials Project"}], "energy_above_that_mixture_meV_per_atom": 79}, "structure": {"cell": {"a": 8.253, "b": 6.626, "c": 8.088, "beta": 115.02}, "sites": [["Pt", "4e", 0.1013, 0.1659, 0.0584], ["Ti", "4e", 0.0338, 0.5347, 0.8164], ["Te", "4e", 0.2277, 0.724, 0.1689], ["Te", "4e", 0.3172, 0.2304, 0.4042]], "relaxed_in": "r²SCAN+rVV10", "before_relaxation": {"source": "a calculated one from the Alexandria database", "space_group": "P2_1/c", "cell": {"a": 8.579, "b": 6.65, "c": 8.151, "beta": 114.77}, "sites": [["Pt", "4e", 0.1005, 0.1651, 0.0575], ["Ti", "4e", 0.0327, 0.5341, 0.817], ["Te", "4e", 0.22, 0.7233, 0.1672], ["Te", "4e", 0.3086, 0.226, 0.403]]}}, "notes_on_the_results": {"notes": ["With a gap as narrow as this crystal's, r²SCAN+rVV10 can put the wrong valley lowest, as it does in Ge.", "Through its 4 Te, Pt shares edges with 1 Pt and 4 Ti, and corners with 2 Pt (Pt–Te–Pt 105°) and 2 Ti. Through its 5 Te, Ti shares edges with 4 Pt and 3 Ti, and corners with 2 Pt and 2 Ti (Ti–Te–Ti 119°).", "The strongest bonds, judged by their lengths, form layers, and the shortest contact between those is Te–Te at 3.89 Å.", "No lower state came from starting with parallel or opposed spins.", "The band gap is indirect, from a point near k = (0.12, 0.15, 0.02) to Γ. At their nearest, the two edges' k-points lie 0.18 Å⁻¹ apart. The least direct gap lies at Γ. Here k is in the reciprocal axes of the conventional cell.", "Spin–orbit coupling changes the gap by at most a third, and on average narrows the direct gaps by under a third of the least one, so the bands are taken not to be inverted by it."]}, "run_times": {"relaxation_and_ground_state": ["The learned potential PET-MAD, first guess at the structure, which DFT may not use (16 atoms): 9 s on 4 vCPUs (AMD EPYC).", "Our DFT code, r²SCAN+rVV10 single point, 3 runs (16 atoms): from 9 s (36 k-points, light settings) to 29 s (24 k-points, spin-polarised) on 4 vCPUs (Intel Xeon), summing to 50 s.", "Our DFT code, r²SCAN+rVV10 single point, 3 runs (16 atoms): from 7 s (36 k-points, spin-polarised, light settings) to 28 s (128 k-points) on 16 vCPUs (Intel Xeon), summing to 51 s.", "Our DFT code, r²SCAN+rVV10 relaxation, 2 runs (16 atoms): 23 s (96 k-points, 2 steps) and 54 s (90 k-points, 12 steps) on 16 vCPUs (Intel Xeon).", "Our DFT code, r²SCAN+rVV10 single point with band energies, 3 runs (16 atoms, 60 k-points): from 11 s (bands at 15 k-points) to 38 s (bands at 125 k-points) on 16 vCPUs (Intel Xeon), summing to 60 s.", "Our DFT code, r²SCAN+rVV10+SOC single point with band energies, 2 runs (16 atoms, 36 k-points): 37 s (with a search for the band edges over many further k-points) and 42 s (bands at 14 k-points) on 16 vCPUs (Intel Xeon).", "Together these used 75 vCPU-minutes."]}}